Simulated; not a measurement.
{"formula": "Na3LiAg4Cl8", "space_group": "R-3m", "property": "band gap", "method": {"name": "HSE06, without phonons or spin–orbit coupling, but for the values that name the coupling", "program": "dft"}, "notes": ["Whether the gap is direct is left open, since the calculated cell is nearly 4 copies of a smaller one, whose bands it folds together."], "values": {"band_gap_eV": 4.05, "gap_type": null, "least_direct_gap_eV": null, "band_gap_with_spin_orbit_eV": 4.01}, "structure": {"cell": {"a": 7.854, "c": 19.014}, "sites": [["Na", "9d", 0.5, 0, 0.5], ["Li", "3b", 0, 0, 0.5], ["Ag", "3a", 0, 0, 0], ["Ag", "9e", 0.5, 0, 0], ["Cl", "6c", 0, 0, 0.2502], ["Cl", "18h", 0.1627, 0.8373, 0.5815]], "relaxed_in": "r²SCAN", "starting_structure": "a calculated one from the Alexandria database"}, "ground_state": {"method": "r²SCAN", "program": "dft", "energy_above_hull_meV_per_atom": 18, "band_gap_eV": 3.07, "magnetic_order": "none"}, "notes_on_the_results": {"notes": ["The gap with spin–orbit coupling is HSE06's, less the 0.04 eV that the coupling takes from the gap in r²SCAN on this structure.", "The remaining notes are on the crystal's structure and ground state.", "The crystal's relaxation began in space group C2/m with 16 atoms in the primitive cell, and ended within 0.03 Å of the higher symmetry of space group R-3m."], "on_the_method": {"known_error": "In our tests on ten ionic halides to which it gave 4 to 6 eV, HSE06 was 1.1 to 2.6 eV narrower than the measured band gap."}}, "run_times": {"this_property": ["HSE06 single point with band energies (16 atoms, 16 k-points, bands at 4 k-points): 18 s on 16 vCPUs (Intel Xeon).", "r²SCAN+SOC single point with band energies (16 atoms, 3×3×3 k-mesh, with a search for the band edges over many further k-points): 9 s on 16 vCPUs (Intel Xeon).", "Together these used 7.2 vCPU-minutes.", "Of these, the runs added for a study of the band edges with spin–orbit coupling (methods run: r²SCAN+SOC) used 2.4 vCPU-minutes.", "A calculation may also rest on runs that weren't added for it."]}}